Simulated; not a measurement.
{"formula": "Cu(C4H4N2)(SCN)", "space_group": "P2_1", "property": "point defect", "of": {"defect": "Cu vacancy"}, "method": {"name": "r²SCAN+rVV10 supercell at one k-point, searched from several starting structures in PBEsol, corrected for its size, and set against HSE06's band edges", "program": "VASP 6.6.1, with our DFT code for the band edges and the permittivity, and pydefect 0.10.1 for the correction"}, "notes": ["Charges from +3 to −1 were calculated, in a supercell of 84 atoms whose images lie 9.5 Å apart. There, at one mean-value k-point, away from Γ, VASP relaxed eleven defect structures with PBEsol, and then, with r²SCAN+rVV10, the best at each charge that the defect held. A relaxation stops, often at its first step in the second functional, once it is predicted to gain under 4 meV more in the first or 8 meV in the second, and that gain is counted. One that runs out of steps may have up to 50 meV left. The size correction (after Kumagai and Oba) uses a static permittivity of 4.2 to 5.2 by axis.", "The remaining notes are on the crystal's structure and ground state.", "r²SCAN+rVV10 puts Cu's and Ag's filled d levels too high, so such a compound's gap is typically 0.6 to 1.1 eV too narrow, and can close."], "caution": "Some of these results are doubtful; see the notes after them.", "values": {"stable_charges": null, "transition_levels": null, "formation_energy_with_fermi_level_at_valence_band_top_eV": null, "formation_energy_with_fermi_level_in_mid_gap_eV": null}, "structure": {"cell": {"a": 3.695, "b": 10.457, "c": 8.198, "beta": 98.17}, "sites": [["Cu", "2a", 0.2016, 0, 0.0967], ["C", "2a", 0.1078, 0.8489, 0.5483], ["C", "2a", 0.194, 0.7192, 0.5462], ["C", "2a", 0.2881, 0.2895, 0.0848], ["C", "2a", 0.3052, 0.6728, 0.404], ["C", "2a", 0.3201, 0.7581, 0.2753], ["N", "2a", 0.1264, 0.928, 0.4229], ["N", "2a", 0.2335, 0.8818, 0.2854], ["N", "2a", 0.2443, 0.1789, 0.097], ["H", "2a", 0.019, 0.893, 0.6557], ["H", "2a", 0.1707, 0.6583, 0.6508], ["H", "2a", 0.3812, 0.5738, 0.3914], ["H", "2a", 0.403, 0.7285, 0.1595], ["S", "2a", 0.3452, 0.4447, 0.0697]], "relaxed_in": "r²SCAN+rVV10", "starting_structure": "a measured one from the Crystallography Open Database"}, "ground_state": {"method": "r²SCAN+rVV10", "program": "our DFT code", "energy_above_hull_meV_per_atom": 309, "magnetic_order": "none"}, "notes_on_the_results": {"notes": ["The band edges are HSE06's, by our DFT code, 2.5 eV apart. Aligned by the mean electrostatic potential, HSE06's valence-band top lies 0.59 eV below r²SCAN+rVV10's, and its conduction-band bottom 0.42 eV above r²SCAN+rVV10's, whose gap is 1.49 eV with the supercell's settings. Unless it is said below, a deep level stays put while those edges move, so its depth changes by that edge's shift.", "The defect's levels aren't settled, since at a charge of +3 and +1 a run didn't finish or didn't settle.", "The study goes on without counting those runs of the defect, so none of the numbers below is settled. That leaves no calculated state at a charge of +3 and +1, though one there may be stable. It may lie far lower, so any formation energy below may be far too high, and any charge beyond those that were calculated is a guess. As the Fermi level rises through the gap, the defect's charge goes from 0 to −1. (0/−1) isn't settled: at a charge of 0, no state was found that holds its hole, but with a calculated band mass of 1.7 free-electron masses that would be bound too tightly for a hydrogen-like model. It isn't known whether the defect can turn positive.", "At a charge of −1, its 2 nearest N (at first 1.88 to 1.97 Å away) move about 0.15 Å outwards.", "Formation energy, not settled: 0.65 eV with the Fermi level in mid-gap (1.65 eV or less at the valence-band top and −0.60 eV at the conduction-band bottom), with a chemical potential, counted from the element at 0 K, of −0.24 eV for Cu, in equilibrium with elemental C, solid NH₃ from the Materials Project, solid C₃H₆N₆, solid CuS from our own calculations and solid (NH₄)₂S from OQMD. By these energies the crystal can't form from H₂ and N₂ at 1000 K and 1 bar (−0.71 eV for H and −1.03 eV for N), so, of the growths that its competing phases allow, the one that needs the least of those gases is taken, whether or not it is the best. Under the conditions that favour it least, it costs 0.07 eV more. Where the energy is below zero, the defect would form until it had moved the Fermi level. These energies put the crystal 309 meV per atom above its competing phases of other formulas, so it is taken as level with them, which narrows the chemical potentials' range or fixes them.", "At a charge of +3, +1 and −1 at least one starting structure didn't settle, or rearranged the whole cell, and is left out.", "These further numbers aren't settled. With a calculated band mass of 1.7 free-electron masses, a hydrogen-like model would bind the hole at a charge of 0 by roughly 1.1 eV, though it doesn't hold for so tight an orbit.", "The remaining notes are on the crystal's structure and ground state.", "Its volume ends 7% smaller than in the measured structure from which it began. The calculation leaves out thermal and zero-point expansion."], "on_the_method": {"known_error": "This sort of defect wasn't checked systematically, but donors' levels deeper than 0.1 eV were 0.4 eV from measured ones on average, and anion vacancies' 0.6 eV; formation energies were 0.5 eV off for Schottky and Frenkel pairs, nearly all in halides, and a like calculation of neutral oxygen vacancies was 0.8 eV off."}}, "run_times": {"this_property": ["Our DFT code, r²SCAN single point (28 atoms, 36 k-points): 20 s on 4 vCPUs (AMD EPYC).", "Our DFT code, r²SCAN single point (28 atoms, 120 k-points): 16 s on 16 vCPUs (AMD EPYC).", "Our DFT code, r²SCAN single point with band energies, 2 runs (28 atoms, 36 k-points): 10 s (bands at 24 k-points) and 17 s (bands at 98 k-points) on 16 vCPUs (AMD EPYC).", "Our DFT code, r²SCAN single point with band energies (28 atoms, 36 k-points, bands at 10 k-points): 22 s on 4 vCPUs (AMD EPYC).", "Our DFT code, HSE06 single point with band energies (28 atoms, 56 k-points, bands at 3 k-points): 4.8 min on 16 vCPUs (AMD EPYC).", "Our DFT code, r²SCAN single point with band energies (28 atoms, 72 k-points, bands at 4 k-points): 9 s on 16 vCPUs (AMD EPYC).", "Our DFT code, r²SCAN DFPT Γ-point phonons, permittivity and Born charges with their ground state (28 atoms, 72 k-points, further k-points of its own for the field's response): 1.8 min on 16 vCPUs (AMD EPYC).", "pydefect, finite-size charge corrections, 10 runs: 2 to 3 s each on 4 vCPUs (AMD EPYC), summing to 28 s.", "Its runs, timed or not, include those on the perfect crystal, and any on an element, but not those behind its hull of competing phases."]}}